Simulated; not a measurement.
{"formula": "La2Pd9Sb3", "space_group": "Cmcm", "property": "relaxed structure and formation energy", "method": {"name": "r²SCAN", "program": "dft", "known_error": "On compounds other than oxides and halides in our tests, it missed measured formation enthalpies by 0.06 eV per atom and volumes by 1.6% on average. Its competing phases and elements may have used any of our builds. Put on one zero, their energies agreed within 0.13 meV per atom in nine of ten, but about one magnetic run in fifty ended in another state."}, "notes": ["A learned potential took the relaxation's first steps, and DFT finished it. No distortion of lower symmetry was looked for, except any that an order of spins or orbitals brings, so the crystal may be unstable against one.", "The values with spin–orbit coupling rest on a further run, with no atom moved. All the others leave it out.", "The hull is built from a list of measured and predicted phases of these elements, in the same method. Most of those were relaxed by a learned potential and then loosely by DFT, which in a few left the potential's cell as it was.", "In our tests the cohesive energies of 22 transition metals missed by 0.4 eV per atom on average, and a compound carries its elements' errors in proportion.", "The states at the Fermi level are averaged over about 0.1 eV.", "A label such as Pd1 counts that element's sites, in the structure's order.", "The formation energy is relative to double hcp La, fcc Pd (ferromagnetic in r²SCAN, unlike the real metal; the moments lower that metal by about 10 meV per Pd atom) and rhombohedral Sb.", "Our list of phases has no other structure of this formula, so none was compared."], "values": {"formation_energy_eV_per_atom": -0.771, "energy_above_hull_meV_per_atom": 0, "cohesive_energy_eV_per_atom": 4.51, "band_gap_eV": 0.0, "states_at_fermi_level_per_eV_per_atom": 0.45, "unenhanced_sommerfeld_coefficient_mJ_per_K2_per_mol_of_atoms": 1.06, "density_g_per_cm3": 9.99, "volume_Å3_per_atom": 19.02, "magnetic_order": "none", "formation_energy_with_spin_orbit_eV_per_atom": -0.765, "band_gap_with_spin_orbit_eV": 0.0, "states_at_fermi_level_with_spin_orbit_per_eV_per_atom": 0.45, "dimensions_of_bonding": 3, "is_polar": false, "nearest_neighbours_Å": {"Pd–Sb": 2.62, "La–Pd": 3.09}, "neighbours": {"La": "11 Pd at 3.09 to 3.61 Å and 6 Sb (2 at 3.49, 2 at 3.56 and 2 at 3.61 Å)", "Pd1": "2 Sb at 2.64 Å, 8 Pd (4 at 2.85, 2 at 2.88 and 2 at 3.00 Å) and 2 La at 3.37 Å", "Pd2": "3 Sb (1 at 2.72 and 2 at 2.82 Å), 8 Pd at 2.75 to 3.09 Å and 2 La at 3.29 Å", "Pd3": "2 Sb at 2.62 Å, 8 Pd at 2.71 to 3.09 Å and 2 La at 3.09 and 3.61 Å", "Pd4": "3 Sb (1 at 2.67, 1 at 2.78 and 1 at 2.86 Å), 6 Pd at 2.85 to 3.22 Å and 3 La (2 at 3.15 and 1 at 3.22 Å)", "Sb1": "8 Pd (2 at 2.64, 2 at 2.72 and 4 at 2.86 Å) and 4 La at 3.49 Å [icosahedron]", "Sb2": "8 Pd at 2.62 to 2.82 Å and 4 La (2 at 3.56 and 2 at 3.61 Å)"}, "lowest_mixture_of_other_formulas": [{"formula": "LaPd4Sb", "space_group": "Cmmm", "share_of_atoms": 0.662, "formation_energy_eV_per_atom": -0.788, "structure_is_by_analogy": true}, {"formula": "LaPd3Sb2", "space_group": "C2/m", "share_of_atoms": 0.195, "formation_energy_eV_per_atom": -0.881, "structure_is_from": "Alexandria"}, {"formula": "Pd8Sb3", "space_group": "R-3c", "share_of_atoms": 0.143, "formation_energy_eV_per_atom": -0.45, "structure_is_from": "the Materials Project"}], "energy_above_that_mixture_meV_per_atom": -13}, "structure": {"cell": {"a": 13.918, "b": 8.123, "c": 9.419}, "sites": [["La", "8g", 0.1548, 0.1735, 0.25], ["Pd", "4c", 0, 0.8542, 0.25], ["Pd", "8f", 0, 0.3333, 0.0247], ["Pd", "8g", 0.0975, 0.5413, 0.25], ["Pd", "16h", 0.1703, 0.1724, 0.5842], ["Sb", "4a", 0, 0, 0], ["Sb", "8e", 0.323, 0, 0]], "relaxed_in": "r²SCAN", "before_relaxation": {"source": "a calculated one from the Alexandria database", "space_group": "Cmcm", "cell": {"a": 14, "b": 8.151, "c": 9.502}, "sites": [["La", "8g", 0.1545, 0.1726, 0.25], ["Pd", "4c", 0, 0.8554, 0.25], ["Pd", "8f", 0, 0.3322, 0.0278], ["Pd", "8g", 0.0982, 0.5417, 0.25], ["Pd", "16h", 0.1709, 0.1711, 0.5848], ["Sb", "4a", 0, 0, 0], ["Sb", "8e", 0.3236, 0, 0]]}}, "notes_on_the_results": {"notes": ["The relaxed crystal is itself among the listed phases, one built by analogy.", "No lower state came from starting with parallel spins."]}, "run_times": {"relaxation_and_ground_state": ["The learned potential PET-MAD, first guess at the structure, which DFT may not use (28 atoms): 9 s on 4 vCPUs (AMD EPYC).", "r²SCAN single point, 5 runs (28 atoms): from 17 s (3×3×3 k-mesh, spin-polarised) to 58 s (60 k-points, spin-polarised, light settings) on 16 vCPUs, summing to 2.6 min.", "r²SCAN relaxation (28 atoms, 72 k-points, 5 steps): 45 s on 16 vCPUs (Intel Xeon).", "r²SCAN single point with band energies (28 atoms, 96 k-points, bands at 76 k-points): 56 s on 16 vCPUs (Intel Xeon).", "r²SCAN single point with density of states (28 atoms, 45 k-points, 360-point k-mesh for the density of states): 48 s on 16 vCPUs (Intel Xeon).", "r²SCAN+SOC single point with density of states (28 atoms, 45 k-points, 360-point k-mesh for the density of states): 2.5 min on 16 vCPUs (Intel Xeon).", "Together these used 2.0 vCPU-hours."]}}